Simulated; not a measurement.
{"formula": "LiUO3", "space_group": "R3c", "property": "effective masses", "method": {"name": "r²SCAN+U without spin–orbit coupling or phonons, as the bare bands' conductivity masses, averaged over each edge's carriers at 300 K", "program": "The DFT code and BoltzTraP2 26.3.1"}, "notes": ["A carrier's mass is the harmonic mean over directions.", "The distance to the next band is the least at one k-point, among the states within 0.1 eV of the edge.", "The moments are held in their order, which a real crystal may have lost at 300 K. Another order, even of nearly the same energy, can halve or double a heavy mass.", "Values are capped at 50 mₑ. A heavier mass is only rough, and the interpolation's noise can make it far too light.", "These masses can depend strongly on the U, and with the same U two codes differed by a quarter in one of our tests. Real carriers in such a crystal may hop as small polarons, which are left out.", "In reality an actinide's 5f bands are much changed by spin–orbit coupling and by correlation, which are left out, so the figures for any edge that is made of them are only a rough guide.", "Coordinates of k are in the reciprocal axes of the conventional cell.", "The remaining notes are on the crystal's structure and ground state.", "The ground state's moments on uranium are the spins alone, without the orbital moments that spin–orbit coupling brings. The real moments on uranium, and their order, may be quite different, or they may vanish.", "In our tests on UO₂, CeO₂ and CeF₃, the gap in r²SCAN+U was about 1 to 3 eV too narrow (against the measured gaps in Chen and Kaltsoyannis, J. Phys. Chem. C 126, 11426, 2022; Lukens et al., Chemical Science, 2023; and Itoh et al., Journal of Luminescence, 2009).", "With spin–orbit coupling a gap in r²SCAN+U is usually too narrow, so it needn't be nearer the real one than the gap without.", "r²SCAN+U can choose the wrong magnetic order, or give one to a crystal that really has none."], "caution": "Some of these results are doubtful; see the notes after them.", "structure": {"cell": {"a": 5.431, "c": 15.048}, "sites": [["Li", "6a", 0, 0, 0], ["U", "6a", 0, 0, 0.2333], ["O", "18b", 0.0241, 0.3414, 0.3136]], "relaxed_in": "r²SCAN+U (U = 1 eV on uranium)", "starting_structure": "a calculated one from the Materials Project"}, "values": {"electron_mass_mₑ": 3.5, "electron_masses_by_direction_mₑ": {"in the ab plane": 4.3, "along c": 2.5}, "electron_density_of_states_mass_mₑ": 4.3, "effective_density_of_conduction_states_at_300_K_per_cm3": 2.2e+20, "conduction_bottom_at": "Γ", "distance_to_the_next_conduction_band_of_its_spin_eV": 0.02, "hole_mass_mₑ": "over 50", "hole_masses_by_direction_mₑ": {"in the ab plane": "over 50", "along c": "over 50"}, "hole_density_of_states_mass_mₑ": 43, "effective_density_of_valence_states_at_300_K_per_cm3": 7e+21, "valence_top_at": "zone-boundary point k = (0, 0, 1.5)", "distance_to_the_next_valence_band_of_its_spin_eV": 1.11}, "ground_state": {"method": "r²SCAN+U", "program": "dft", "energy_above_hull_meV_per_atom": 0, "magnetic_order": "antiferromagnetic"}, "notes_on_the_results": {"notes": ["The valence band comes within 0.02 eV of its top at Γ too.", "Holes, whose edge lies at the zone-boundary point k = (0, 0, 1.5): 210 mₑ in the ab plane and 9000 along c, with a harmonic mean of 320. Their band comes within 0.02 eV of that edge at Γ, where the gap counts as direct. Their density-of-states mass, with all bands and valleys, is 42.8 mₑ. At the edge's own wavevector, the next band of its spin lies 1.37 eV lower. Among the states within 0.1 eV of the edge, that vertical distance falls to about 1.11 eV."], "on_the_method": {"known_error": "We have no test on magnets or on bands as narrow as its electrons' and holes', whose masses depend strongly on the functional and the U, and whose real carriers often hop as small polarons."}}, "run_times": {"this_property": ["r²SCAN+U single point with band energies, 5 runs (10 atoms, 7×7×7 k-mesh, spin-polarised): from 27 s (bands at 74 k-points) to 46 s (bands at 293 k-points) on 16 vCPUs (AMD EPYC), summing to 3.1 min.", "BoltzTraP2, band interpolation and Boltzmann transport (10 atoms, 14 bands, 353 irreducible k-points): 13 s on 4 vCPUs (AMD EPYC).", "Together these used 50 vCPU-minutes."]}}